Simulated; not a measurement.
{"formula": "CaAuIn4", "space_group": "Cmcm", "property": "Mössbauer parameters", "of": {"nucleus": "197Au"}, "method": {"name": "r²SCAN", "program": "dft", "known_error": "Those of linear gold(I) were 11 to 38% too small, and those of square-planar gold(III) up to 1.9 mm/s off, most of all where the measured one is near zero."}, "notes": ["Spin–orbit coupling is left out, which can move the gradients at and beside Au and In. In our tests it moved some heavy elements' by next to nothing, and Bi's in Bi₂Se₃ by over half.", "The line was fitted to shifts from −1.47 to +2.45 mm/s, so one outside that range may be further off."], "values": {"sites": {"Au": {"isomer_shift_mm_per_s": null, "quadrupole_splitting_mm_per_s": 0.38, "Vzz_1e21_V_per_m2": 3.5, "asymmetry": 0.36, "Vzz_axis": "along c"}}}, "structure": {"cell": {"a": 4.537, "b": 16.794, "c": 7.732}, "sites": [["Ca", "4c", 0, 0.371, 0.25], ["Au", "4c", 0, 0.7275, 0.25], ["In", "4a", 0, 0, 0], ["In", "4c", 0, 0.5601, 0.25], ["In", "8f", 0, 0.1785, 0.0493]], "relaxed_in": "r²SCAN", "starting_structure": "a guess, made by putting other elements into a known structure and scaling its cell"}, "ground_state": {"method": "r²SCAN", "program": "dft", "energy_above_hull_meV_per_atom": 19, "magnetic_order": "none"}, "notes_on_the_results": {"notes": ["The parameters are for atoms at rest. Velocities are for the γ ray of 77.3 keV. The splitting has the sign of eQVzz, for the ground level's tabulated quadrupole moment Q of +547 mb (Stone, IAEA, INDC(NDS)-0833, 2021).", "At Au the isomer shift comes out as +3.40 mm/s.", "At Au, a coarser mesh of k-points changes the quadrupole splitting by 0.04 mm/s.", "By Löwdin's projections in the DFT code, Au's d orbitals hold 9.60 electrons, and dxy + dx²−y² − (dxz + dyz)/2 − dz² is −0.01, with z along the axis of Vzz. These counts move charge from anions to cations, so they compare only between sites with like neighbours, and to about 0.03 electron. A positive imbalance makes Vzz more positive, but uneven p orbitals, which aren't counted, often outweigh it.", "The isomer shift is against a source in Pt, from the density at the nucleus by a straight line that is fitted to the measured shifts of 12 sites. It misses those by nearly a fifth of their range, so the shift isn't given as a value."]}, "run_times": {"this_property": ["r²SCAN single point with electric field gradients (12 atoms, 756 k-points): 63 s on 4 vCPUs (Intel Xeon).", "r²SCAN single point with electric field gradients on a coarser k-mesh as a check (12 atoms, 360 k-points): 48 s on 4 vCPUs (Intel Xeon).", "r²SCAN single point (12 atoms, 360 k-points): 12 s on 16 vCPUs (AMD EPYC).", "Together these used 11 vCPU-minutes."]}}